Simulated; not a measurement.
{"formula": "Cu2CdSnSe4", "space_group": "I-42m", "property": "relaxed structure and ground state", "method": {"name": "PBE0", "program": "dft", "in_general": "The crystal is relaxed with density functional theory in a plane-wave PAW code, using PBE0, a hybrid functional with a quarter of exact exchange, with spin. DFT starts from a learned potential's guess (PET-MAD or PET-OMat) where that lies near the starting structure, and from the starting structure too where the guess goes far. A few collinear magnetic orders are tried wherever a moment survives, and the relaxation keeps the starting symmetry unless such an order lowers it. All this is at 0 K, for perfectly ordered crystals, without zero-point energy, spin–orbit coupling, a Hubbard U or long-range dispersion forces. Here r²SCAN relaxes each crystal first and searches its magnetic orders. PBE0 then relaxes it again on a coarser k-mesh, and its energy is corrected to the usual mesh by the change that r²SCAN shows between the two. In HSE06, where we tested it, that leaves an error of about 2 meV per atom in an insulator, and up to 20 in a metal. Where both functionals give a crystal no moments and a gap of over 0.15 eV, and r²SCAN shows that the coarser mesh displaces its structure, that is corrected in the same way."}, "values": {"volume_Å3_per_atom": 24.78, "density_g_per_cm3": 5.65, "formation_energy_eV_per_atom": -0.507, "band_gap_eV": 1.3, "least_direct_gap_eV": 1.3, "magnetic_order": "none"}, "structure": {"cell": {"a": 5.874, "c": 11.49}, "sites": [["Cu", "4d", 0, 0.5, 0.25], ["Cd", "2a", 0, 0, 0], ["Sn", "2b", 0, 0, 0.5], ["Se", "8i", 0.2422, 0.2422, 0.3627]], "relaxed_in": "PBE0", "starting_structure": "a measured one from the Crystallography Open Database", "before_relaxation": {"space_group": "I-42m", "cell": {"a": 5.834, "c": 11.404}, "sites": [["Cu", "4d", 0, 0.5, 0.25], ["Cd", "2a", 0, 0, 0], ["Sn", "2b", 0, 0, 0.5], ["Se", "8i", 0.2379, 0.2379, 0.3624]]}}, "measured": ["Measured at an unlisted temperature: a = 5.834 Å and c = 11.404 Å (Olekseyuk et al., Journal of Alloys and Compounds 340, 141, 2002; COD 1531985). The relaxed volume is 2.1% larger. In the measured cell, the relaxed fractional coordinates put every atom within 0.04 Å of its measured place."], "notes_on_the_results": {"notes": ["Relaxed Cu₂CdSnSe₄: space group I-42m, 8 atoms in the primitive cell, 24.78 Å³ per atom, 5.65 g/cm³", "Neighbours: Cu has 4 Se at 2.45 Å [CuSe₄ tetrahedron, angles 106 to 116°]. Cd has 4 Se at 2.66 Å [CdSe₄ tetrahedron]. Sn has 4 Se at 2.56 Å [SnSe₄ tetrahedron, angles 104 to 112°]. Se has 2 Cu at 2.45 Å, 1 Sn at 2.56 Å and 1 Cd at 2.66 Å.", "Formation energy: −0.507 eV per atom, from fcc Cu (space group Fm-3m), hcp Cd (space group P6_3/mmc), grey Sn (space group Fd-3m) and trigonal Se (space group P3_121).", "Magnetism: no moments. No lower state with moments came from a search in r²SCAN, or from a start with high spins in PBE0.", "r²SCAN had relaxed the crystal to 24.55 Å³ per atom.", "Band gap (PBE0): 1.30 eV, direct, at Γ. On this structure r²SCAN has no gap."]}, "run_times": {"this_calculation": ["r²SCAN single point, 7 runs (8 atoms): from 7 s (75 k-points) to 22 s (432 k-points) on 4 vCPUs, summing to 1.9 min.", "r²SCAN relaxation (8 atoms, 200 k-points, 4 steps): 31 s on 4 vCPUs (Intel Xeon).", "PBE0 single point, 3 runs (8 atoms, 75 k-points): from 24 s to 46 s (spin-polarised) on 16 vCPUs, summing to 1.8 min.", "PBE0 single point, 2 runs (8 atoms, 75 k-points): 49 s and 1.9 min (spin-polarised) on 16 vCPUs.", "PBEsol+U single point (8 atoms, 16 k-points, spin-polarised): 6 s on 4 vCPUs (Intel Xeon).", "PBE0 relaxation (8 atoms, 75 k-points, 5 steps): 58 s on 16 vCPUs (AMD EPYC).", "r²SCAN single point with band energies, 2 runs (8 atoms, 245 k-points): 26 s (bands at 3 k-points) and 51 s (bands at 105 k-points) on 4 vCPUs (Intel Xeon).", "r²SCAN single point with band energies (8 atoms, 245 k-points, bands at 336 k-points): 18 s on 16 vCPUs (AMD EPYC).", "PBE0 single point with band energies (8 atoms, 75 k-points, bands at 1 k-point): 24 s on 16 vCPUs (AMD EPYC).", "Together these used 1.9 vCPU-hours."]}}